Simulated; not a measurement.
{"formula": "HgIn2S4", "space_group": "Fd-3m", "property": "Seebeck coefficient against doping and temperature", "of": {"carriers": "holes"}, "method": {"name": "Boltzmann equation at a constant relaxation time, on HSE06's bands with spin–orbit coupling, as our own script fitted them to its levels and r²SCAN's", "program": "The DFT code and BoltzTraP2 26.3.1", "known_error": "In our tests on 16 doped crystals with gaps under 1 eV in r²SCAN, it missed 66 measured coefficients by 20 μV/K in the median, and nine in ten by under 70."}, "notes": ["BoltzTraP2 interpolated the bands from 131 k-points that symmetry leaves distinct, and misses further points near the edges by about 3 meV.", "Each mass is that of one parabolic band with as many holes and the same conductivity or Seebeck coefficient.", "While one sign of carrier conducts, the coefficient depends on how the relaxation time changes with energy, and not on its length. The second set of values has scattering in proportion to the density of states, which in doped crystals missed measurements by more, nearly always falling short, and sometimes had the wrong sign.", "Doping only moves the Fermi level in the static crystal's bands, which is crude at 10²¹ per cm³. Phonon drag and polarons are left out, and whether the crystal can be so doped or so heated isn't calculated."], "caution": "Some of these results are doubtful; see the notes after them.", "values": {"net_doping_per_cm3": [1e+18, 1e+19, 1e+20, 1e+21], "seebeck_coefficient_microvolt_per_K": {"300 K": [705, 507, 309, 119], "600 K": [765, 566, 368, 171], "900 K": [801, 606, 408, 211]}, "seebeck_coefficient_with_scattering_by_density_of_states_microvolt_per_K": {"300 K": [660, 462, 266, 93], "600 K": [743, 545, 347, 157], "900 K": [125, 579, 391, 197]}, "conductivity_over_relaxation_time_1e18_per_ohm_m_s": {"300 K": [0.027, 0.27, 2.6, 22], "600 K": [0.018, 0.18, 1.8, 16], "900 K": [0.014, 0.14, 1.4, 13]}, "undoped_seebeck_coefficient_microvolt_per_K": {"900 K": -628}, "undoped_seebeck_coefficient_with_scattering_by_density_of_states_microvolt_per_K": {"900 K": -684}, "undoped_conductivity_over_relaxation_time_1e18_per_ohm_m_s": {"900 K": 0.0025}, "undoped_carriers_of_each_sign_per_cm3": {"900 K": 1.1e+16}, "fermi_level_below_the_valence_band_top_eV": {"300 K": [-0.16, -0.1, -0.03, 0.04], "600 K": [-0.37, -0.25, -0.13, 0.01], "900 K": [-0.59, -0.41, -0.23, -0.04]}, "conductivity_mass_in_electron_masses": {"300 K": [1.1, 1.1, 1.1, 1.3], "600 K": [1.5, 1.5, 1.6, 1.8], "900 K": [2.0, 2.0, 2.0, 2.2]}, "seebeck_mass_in_electron_masses": {"300 K": [5.2, 5.2, 5.1, 4.5], "600 K": [4.1, 4.1, 4.1, 3.7], "900 K": [3.7, 3.7, 3.7, 3.5]}, "highest_power_factor_over_relaxation_time_1e10_W_per_m_K2_s": {"300 K": 37, "600 K": 47, "900 K": 58}, "doping_at_that_power_factor_per_cm3": {"300 K": 5e+20, "600 K": 8e+20, "900 K": 1e+21}, "seebeck_coefficient_at_that_power_factor_microvolt_per_K": {"300 K": 181, "600 K": 191, "900 K": 211}, "gap_of_these_bands_eV": 1.42}, "structure": {"origin_choice": 2, "cell": {"a": 10.943}, "sites": [["Hg", "8a", 0.125, 0.125, 0.125], ["In", "16d", 0.5, 0.5, 0.5], ["S", "32e", 0.2601, 0.2601, 0.2601]], "relaxed_in": "r²SCAN", "starting_structure": "a measured one from the Crystallography Open Database"}, "ground_state": {"method": "r²SCAN", "program": "dft", "energy_above_hull_meV_per_atom": 0, "magnetic_order": "none"}, "notes_on_the_results": {"notes": ["The bands are r²SCAN's, corrected by a fit to HSE06's own levels at 33 k-points. Near the edges the fit misses a point that is left out of it by about 4 meV, on average.", "The bands have a gap of 1.42 eV, against a gap of 0.93 eV in r²SCAN with spin–orbit coupling.", "Within 0.3 eV of their top, the valence bands have maxima at a point near k = (0.56, 0.56, 0) (12 valleys) and at L (4 valleys, 0.09 eV lower). Here k is in the reciprocal axes of the conventional cell. Valleys with a barrier of under 15 meV between them count as one.", "At 900 K and light doping, the undoped crystal's own electrons and holes shrink the second set's values, which then hang on the gap.", "The undoped values hang on the gap, and the coefficient above all on the assumption that electrons and holes have the same relaxation time. At 900 K they hold only for a perfect crystal, since a real one's defects can outnumber so few carriers. At 900 K the coefficient can be tens of μV/K off, since the sums count no state over 18 kT from the Fermi level. At 300 and 600 K the gap is too wide for the sums to give them.", "The highest power factor is sought among the dopings of 10¹⁷ to 10²¹ per cm³ that give the coefficient the carriers' own sign, and leave the Fermi level within 0.5 eV of the gap. At 900 K it is still rising at one of those limits.", "The remaining notes are on the crystal's structure and ground state.", "Learned potentials relaxed some other structures of this formula and put them higher, and DFT didn't calculate them, so one may still be lower.", "Without spin–orbit coupling, a narrow gap in r²SCAN of a compound of Sb, Te, Hg or Tl can be too wide as well as too narrow."]}, "run_times": {"this_property": ["r²SCAN+SOC single point with band energies, 7 runs (14 atoms, 4×4×4 k-mesh): from 7 s (bands at 3 k-points) to 1.9 min (bands at 74 k-points) on 16 vCPUs, summing to 3.2 min.", "Gaussian-process model of a hybrid's correction to the bands, 3 runs: 1 to 2 s each on 4 vCPUs (AMD EPYC), summing to 4 s.", "HSE06+SOC single point with band energies, 3 runs (14 atoms, 16 k-points, light settings): from 52 s (bands at 9 k-points) to 1.7 min (bands at 12 k-points) on 32 vCPUs, summing to 3.5 min.", "BoltzTraP2, band interpolation and Boltzmann transport (14 atoms, 13 bands, 131 irreducible k-points): 5 s on 4 vCPUs (AMD EPYC).", "BoltzTraP2, band interpolation and search for valleys (14 atoms, 13 bands, 131 irreducible k-points): 6 s on 4 vCPUs (AMD EPYC).", "Together these used 2.7 vCPU-hours."]}}